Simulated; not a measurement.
{"formula": "ZrO2", "space_group": "P2_1/c", "property": "surface energy and band edges", "of": {"face": "(1 1 -1)", "termination": "O, with O at 0.38 Å and O at 0.56 Å beneath it as cut"}, "method": {"name": "r²SCAN on a slab, with HSE06 for the band edges that are marked so", "program": "dft", "known_error": "In our tests on ten faces, ionisation energies were on average 0.4 eV off in HSE06 and 0.8 in r²SCAN, and up to 1.1 and 1.7 too low (MgO), and seven faces' affinities 0.3 and 0.4 eV off on average, and up to 0.9 and 1.2; the surface energy is untested."}, "notes": ["The band edges are the crystal's own, and leave out the face's states in the gap.", "The cut breaks 13.4 Zr–O (2.05 to 2.27 Å) bonds per nm², for the two new faces together.", "The slab is bare and stoichiometric. A learned potential (PET-OMat) chose its cut and starting positions, from which r²SCAN relaxed it, with its middle held. A reconstruction may have been missed.", "The remaining notes are on the crystal's structure and ground state.", "The gap in r²SCAN is typically 20 to 30% too narrow, by our tests."], "structure": {"cell": {"a": 5.154, "b": 5.226, "c": 5.332, "beta": 99.41}, "sites": [["Zr", "4e", 0.2239, 0.0422, 0.2903], ["O", "4e", 0.0503, 0.7428, 0.5224], ["O", "4e", 0.4313, 0.1673, 0.6551]], "relaxed_in": "r²SCAN", "starting_structure": "a measured one from the Crystallography Open Database", "slab": {"atoms": 72, "thickness_A": 19.0, "surface_cell": {"a": 6.78, "b": 7.34, "gamma": 63.7}}}, "values": {"surface_energy_J_per_m2": 1.16, "ionisation_energy_eV": 7.12, "electron_affinity_eV": 2.97, "ionisation_energy_hse06_eV": 7.83, "electron_affinity_hse06_eV": 2.62, "gap_at_face_eV": 3.86, "filled_surface_states_above_valence_top_eV": 0.3, "tensile_surface_stress_averaged_over_directions_N_per_m": 3.1, "outer_atoms_move_out_from_slab_middle_A": {"O": -0.01}}, "measured": ["Measured on ZrO2 (phase not stated): electron affinity 2.4 eV.", "Measured on ZrO2 (phase not stated): electron affinity 2.07 eV.", "Measured on ZrO2 (phase not stated): electron affinity 2.5 eV.", "Measured on ZrO2 (monoclinic, P21/c): mean surface energy 2.9 J/m² (surface enthalpy, hydrated surface, averaged over facets, calorimetry on nanoparticles).", "Measured on ZrO2 (monoclinic, P21/c): mean surface energy 3.4 J/m² (surface enthalpy, anhydrous surface, averaged over facets, calorimetry on nanoparticles).", "Measured on ZrO2 (monoclinic, P21/c): mean surface energy 1.9 J/m² (surface enthalpy, derived from calorimetric data)."], "ground_state": {"method": "r²SCAN", "program": "dft", "energy_above_hull_meV_per_atom": 0, "magnetic_order": "none"}, "run_times": {"this_property": ["The learned potential PET-OMat, first guess at the structure, which DFT may not use (12 atoms): 15 s on 4 vCPUs (AMD EPYC).", "The learned potential PET-OMat, screening and relaxations of candidate slabs, 3 runs (at most 128 atoms): from 61 s (1 face) to 3.5 min (14 faces) on 16 vCPUs, summing to 5.8 min.", "r²SCAN relaxation in a fixed cell, 5 runs (cell with vacuum): from 56 s (36 atoms, 16 k-points, 7 steps) to 2.1 min (36 atoms, 12 k-points, 15 steps) on 16 vCPUs (AMD EPYC), summing to 7.3 min.", "r²SCAN single point, 3 runs (cell with vacuum): from 12 s (36 atoms, 16 k-points) to 25 s (72 atoms, 9 k-points) on 16 vCPUs (AMD EPYC), summing to 53 s.", "r²SCAN single point, 7 runs: from 4 s (12 atoms, 80 k-points) to 30 s (36 atoms, 12 k-points, cell with vacuum) on 4 vCPUs (AMD EPYC), summing to 94 s.", "r²SCAN single point with band energies, 2 runs (cell with vacuum): 27 s (36 atoms, 16 k-points, bands at 38 k-points) and 69 s (72 atoms, 9 k-points, bands at 20 k-points) on 16 vCPUs (AMD EPYC).", "r²SCAN single point with band energies, 2 runs (12 atoms, bands at 1 k-point): 3 s (40 k-points) and 4 s (54 k-points) on 4 vCPUs (AMD EPYC).", "HSE06 single point with band energies (12 atoms, 40 k-points, bands at 3 k-points): 41 s on 16 vCPUs (AMD EPYC).", "HSE06 single point, 2 runs (cell with vacuum): 5.7 min (24 atoms, 9 k-points) and 6.3 min (48 atoms, 4 k-points) on 16 vCPUs.", "Together these used 7.7 vCPU-hours.", "These runs were for 3 cuts of its faces together."]}}